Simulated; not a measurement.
{"formula": "Y3NCl6", "space_group": "P-1", "property": "electric field gradients and quadrupole couplings", "method": {"name": "r²SCAN", "program": "dft", "known_error": "In our tests on 74 crystals, 83 quadrupole couplings of various elements lay typically 10% from the measured ones, and within 25% four times in five, though small ones can be far off."}, "notes": ["The gradients are for atoms at rest. Vzz is the tensor's principal value of largest size. A coupling is the size of eQVzz/h, for the isotope's tabulated quadrupole moment Q (Stone, IAEA, INDC(NDS)-0833, 2021). A site's number counts its element's sites in the structure's order.", "The remaining notes are on the crystal's structure and ground state.", "The gap of a halide in r²SCAN is typically 25 to 35% too narrow, by our tests."], "caution": "Some of these results are doubtful; see the notes after them.", "values": {"sites": {"Y1": {"Vzz_1e21_V_per_m2": 11.4, "asymmetry": 0.69}, "Y2": {"Vzz_1e21_V_per_m2": -10.3, "asymmetry": 0.25}, "Y3": {"Vzz_1e21_V_per_m2": -7.62, "asymmetry": 0.62}, "N": {"Vzz_1e21_V_per_m2": 0.65, "asymmetry": 0.93, "isotope": "14N", "quadrupole_coupling_size_MHz": 0.321, "highest_NQR_line_MHz": 0.315}, "Cl1": {"Vzz_1e21_V_per_m2": -7.95, "asymmetry": 0.38, "Vzz_axis": "at 88° to its shortest bond (to Y)", "isotope": "35Cl", "quadrupole_coupling_size_MHz": 15.7, "highest_NQR_line_MHz": 8.04}, "Cl2": {"Vzz_1e21_V_per_m2": 6.26, "asymmetry": 0.85, "Vzz_axis": "towards a neighbouring Y", "isotope": "35Cl", "quadrupole_coupling_size_MHz": 12.4, "highest_NQR_line_MHz": 6.9}, "Cl3": {"Vzz_1e21_V_per_m2": 6.08, "asymmetry": 0.97, "Vzz_axis": "towards a neighbouring Y", "isotope": "35Cl", "quadrupole_coupling_size_MHz": 12.0, "highest_NQR_line_MHz": 6.87}, "Cl4": {"Vzz_1e21_V_per_m2": -6.22, "asymmetry": 0.36, "Vzz_axis": "at 72° to its shortest bond (to Y)", "isotope": "35Cl", "quadrupole_coupling_size_MHz": 12.3, "highest_NQR_line_MHz": 6.27}, "Cl5": {"Vzz_1e21_V_per_m2": -3.54, "asymmetry": 0.19, "Vzz_axis": "at 73° to its shortest bond (to Y)", "isotope": "35Cl", "quadrupole_coupling_size_MHz": 7.0, "highest_NQR_line_MHz": 3.52}, "Cl6": {"Vzz_1e21_V_per_m2": -7.34, "asymmetry": 0.61, "Vzz_axis": "at 89° to its shortest bond (to Y)", "isotope": "35Cl", "quadrupole_coupling_size_MHz": 14.5, "highest_NQR_line_MHz": 7.68}, "Cl7": {"Vzz_1e21_V_per_m2": -5.06, "asymmetry": 0.99, "isotope": "35Cl", "quadrupole_coupling_size_MHz": 9.99, "highest_NQR_line_MHz": 5.75}}}, "structure": {"cell": {"a": 7.031, "b": 8.107, "c": 9.721, "alpha": 76.09, "beta": 70.98, "gamma": 65.71}, "sites": [["Y", "2i", 0.2623, 0.0803, 0.1252], ["Y", "2i", 0.2818, 0.0696, 0.7237], ["Y", "2i", 0.4095, 0.4094, 0.8186], ["N", "2i", 0.4068, 0.1303, 0.8803], ["Cl", "1a", 0, 0, 0], ["Cl", "1c", 0, 0.5, 0], ["Cl", "2i", 0.1652, 0.7607, 0.2879], ["Cl", "2i", 0.1761, 0.7806, 0.7061], ["Cl", "2i", 0.2864, 0.3935, 0.5944], ["Cl", "2i", 0.3025, 0.0813, 0.4093], ["Cl", "2i", 0.4637, 0.3258, 0.1057]], "relaxed_in": "r²SCAN", "starting_structure": "a guess, made by putting other elements into another crystal's structure, and relaxing or resizing it with learned potentials"}, "ground_state": {"method": "r²SCAN", "program": "dft", "energy_above_hull_meV_per_atom": 3, "magnetic_order": "none"}, "notes_on_the_results": {"notes": ["By Löwdin's projections, Cl1's p orbital along the axis of Vzz holds 1.91 electrons, and the two across it 1.78 each on average; Cl2's p orbital along the axis of Vzz holds 1.76 electrons, and the two across it 1.88 each on average; Cl6's p orbital along the axis of Vzz holds 1.90 electrons, and the two across it 1.79 each on average. These counts move charge from anions to cations, so they compare only between sites with like neighbours, and to about 0.03 electron. In our tests an imbalance of under 0.2 electron followed the gradient poorly.", "Where the asymmetry is near 1, Vzz's sign and axis say little."]}, "run_times": {"this_property": ["r²SCAN single point with electric field gradients (20 atoms, 90 k-points): 13 s on 16 vCPUs (Intel Xeon).", "r²SCAN single point (20 atoms, 90 k-points): 23 s on 16 vCPUs (Intel Xeon).", "Together these used 9.6 vCPU-minutes."]}}